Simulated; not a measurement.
{"formula": "Cr2S3", "space_group": "R-3m", "property": "magnetic ground state among collinear orders", "method": {"name": "r²SCAN+rVV10", "program": "dft", "known_error": "On insulators without a U in our tests, it told rightly whether a magnet has a net moment or is an antiferromagnet in 124 of 135, missed measured ordered moments by 0.4 μB on average, and gave an order to 9 of 22 that really have none. Its competing phases and elements may have used any of our builds. Put on one zero, their energies agreed within 0.13 meV per atom in nine of ten, but about one magnetic run in fifty ended in another state."}, "notes": ["The moments are spins alone, and a site's is that within a sphere whose radius is about 0.4 of its atom's shortest bond.", "A label such as S2 counts that element's sites, in the structure's order.", "Without a U, the gap in r²SCAN+rVV10 of a compound with moments on an open d shell can be several times too narrow."], "caution": "Some of these results are doubtful; see the notes after them.", "values": {"magnetic_order": "antiferromagnetic", "kind_of_order_is_decided_in_this_method": true, "net_moment_μB_per_formula_unit": 0.0, "site_moments_μB": {"Cr": [2.75, -2.75], "S2": [0.11, -0.11]}, "list_of_orders": [{"order": "the ground state's order (spins opposed in none of the Cr–Cr pairs at 3.43 Å, none at 3.71 Å, none at 5.05 Å and all at 6.42 Å)", "energy_meV_per_magnetic_atom": -0.7}, {"order": "parallel spins", "energy_meV_per_magnetic_atom": 0}, {"order": "spins opposed in none of the Cr–Cr pairs at 3.43 Å, all at 3.71 Å, all at 5.05 Å and all at 6.42 Å", "energy_meV_per_magnetic_atom": 6.1}, {"order": "spins opposed in none of the Cr–Cr pairs at 3.43 Å, all at 3.71 Å, all at 5.05 Å and none at 6.42 Å", "energy_meV_per_magnetic_atom": 6.6}]}, "structure": {"cell": {"a": 3.425, "c": 27.73}, "sites": [["Cr", "6c", 0, 0, 0.2767], ["S", "3a", 0, 0, 0], ["S", "6c", 0, 0, 0.4344]], "relaxed_in": "r²SCAN+rVV10", "starting_structure": "a calculated one from the Open Quantum Materials Database"}, "ground_state": {"method": "r²SCAN+rVV10", "program": "dft", "energy_above_hull_meV_per_atom": 105}, "notes_on_the_results": {"notes": ["By their coarse meshes of k-points, the list's energies can be several meV off.", "The crystal lies 105 meV per atom above another structure of this formula, a measured one (COD 9007441) in space group R-3.", "Spins are parallel out to 6.10 Å, and opposed in all of the Cr–Cr pairs at 6.41 Å and in none at 6.85 Å. The spins form (001) layers 3.1 to 6.1 Å apart, two up and two down. The pairs that S bridges at over 140° are Cr–S–Cr at 5.05 Å (180°), all parallel.", "This is the lowest state found from 11 collinear starts. The list's distances and energies, per Cr, are from rougher runs with fewer k-points, on the structure relaxed from parallel spins. With the two compared states relaxed and with the full k-points, this state lies 0.6 meV per Cr below parallel spins. The list leaves out further states, from +39 up."]}}